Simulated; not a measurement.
{"formula": "La2NiIrO6", "space_group": "P2_1/c", "property": "refractive index and optical absorption", "method": {"name": "r²SCAN+U by independent particles, moved to HSE06's gap, without excitons, local fields, phonons or spin–orbit coupling", "program": "dft", "known_error": "We have no test on magnets, and in our tests on 54 other crystals with direct gaps over 1.2 eV, it missed the refractive index measured below the gap by 3% on average."}, "notes": ["Spin–orbit coupling, which is left out, may change the gap and this spectrum.", "The onsets share the error of HSE06's gap. In our tests on 44 magnetic insulators of 3d metals, HSE06 missed the measured gap, mostly an edge of absorption, by 0.7 eV on average, and was usually too wide.", "Coordinates of k are in the reciprocal axes of the conventional cell.", "The remaining notes are on the crystal's structure and ground state.", "The ground state's two gaps alone don't show whether spin–orbit coupling has inverted the bands.", "The magnetic orders were compared without spin–orbit coupling, which is strong on Ir, and can change which is lowest.", "r²SCAN+U can choose the wrong magnetic order, or give one to a crystal that really has none."], "caution": "Some of these results are doubtful; see the notes after them.", "values": {"refractive_index_at_long_wavelengths": 2.52, "electronic_permittivity": 6.33, "refractive_index_at_589_nm": 1.85, "refractive_index_at_589_nm_by_polarisation": {"along b": 1.74, "along c": 1.88, "perpendicular to the bc plane": 1.93}, "birefringence_at_long_wavelengths": 0.135, "birefringence_at_589_nm": 0.192, "abbe_number": null, "onset_of_direct_absorption_at_1_per_μm_eV": 1.43, "onset_above_band_gap_eV": 0.05, "onset_of_direct_absorption_at_10_per_μm_eV": 1.59, "direct_absorption_at_589_nm_per_μm": 1.4, "efficiency_of_an_ideal_solar_cell_0.5_μm_thick_by_direct_absorption_percent": 23.2}, "structure": {"cell": {"a": 5.576, "b": 5.687, "c": 9.589, "beta": 125.1}, "sites": [["La", "4e", 0.2354, 0.0517, 0.7487], ["Ni", "2a", 0, 0, 0], ["Ir", "2d", 0.5, 0, 0.5], ["O", "4e", 0.1549, 0.2056, 0.4521], ["O", "4e", 0.2572, 0.7121, 0.4553], ["O", "4e", 0.341, 0.0175, 0.2531]], "relaxed_in": "r²SCAN+U (U = 2.4 eV on Ni)", "starting_structure": "a calculated one from the Materials Project"}, "ground_state": {"method": "r²SCAN+U", "program": "dft", "energy_above_hull_meV_per_atom": 0, "magnetic_order": "ferrimagnetic"}, "notes_on_the_results": {"notes": ["Every transition is moved up by 1.23 eV, which makes the least direct gap 1.42 eV, as in HSE06. The band gap in HSE06 is 1.37 eV, and without phonons nothing is absorbed between the two.", "The transition across r²SCAN+U's least direct gap, at a point near k = (0.5, 0.42, 0), is forbidden or nearly so: its Kane energy 2|p|²/m is under 0.01 eV. No transition at that point up to 3.0 eV higher has a mean Kane energy of 1 eV.", "The polarisations' onsets lie close together: their spread, from where one reaches 1 per μm to where all do, is 0.08 eV.", "Up to 8 eV, the mean ε₂, smoothed, has peaks of 6.6 at 1.7 eV, 2.1 at 3.2 eV, 2.1 at 4.4 eV and 4.7 at 6.0 eV.", "Light of 589 nm lies above the direct gap, so the index there is the real part of a complex one, which we haven't tested and which can change fast with the wavelength. The mean index rises by 0.8426 from 656 to 486 nm, for an Abbe number of 1.0, which doesn't count, since the crystal absorbs at or near those wavelengths.", "Sunlight (AM1.5G) offers 33.9 mA/cm² above the band gap of 1.37 eV, of which a film 500 nm thick on a mirror, with no reflection at its front, absorbs 23.6. With only the radiative loss of a perfect absorber with that gap, a film's efficiency would be 23.2%. That is as uncertain as the absorption near the edge.", "The shift exceeds the gap that it corrects, so the strength of the absorption near the edge is uncertain. Where that absorption is strong, the index is uncertain too, even at long wavelengths. In a magnet one shift for all transitions is crude, and those within an ion's own shell, which colour many such crystals, are missing. If p, d or f levels of Ir form a band edge, spin–orbit coupling mixes them, which can brighten a weak or forbidden transition, though not one that parity forbids. r²SCAN+U misplaces the f levels of La, so the transitions from or to them are unreliable.", "HSE06 can hold up moments and open a false gap in a compound of a 4d or 5d metal that is really a metal, as many ruthenates and molybdates are.", "The remaining notes are on the crystal's structure and ground state.", "The crystal has moments on Ir, which has no U, and in our tests on such compounds so narrow a gap in r²SCAN+U was typically a seventh of HSE06's."]}, "run_times": {"this_property": ["HSE06 single point with band energies (20 atoms, 36 k-points, bands at 3 k-points, spin-polarised): 75 s on 16 vCPUs (AMD EPYC).", "r²SCAN+U single point with independent-particle optics, 2 runs (20 atoms, 160 k-points, spin-polarised): 62 s (1 k-point for the optics, 92 empty bands) and 25 min (124 empty bands) on 16 vCPUs (AMD EPYC).", "Together these used 7.3 vCPU-hours."]}}